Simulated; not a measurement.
{"formula": "Y5Au", "space_group": "C2/m", "property": "a calculation that gave no result", "of": {"calculation": "the spins' linear response", "settings": {"transition": "Curie", "functional": "r2SCAN"}}, "method": {"name": "the spins' linear response, for the crystal as relaxed in r²SCAN", "program": "dft"}, "notes": ["The remaining notes are on the crystal's structure and ground state.", "r²SCAN can give a metal moments that are too large, or that the real one lacks, and can choose the wrong order."], "caution": "The crystal's structure or ground state is in some doubt; see the notes after the results.", "structure": {"cell": {"a": 12.313, "b": 3.687, "c": 8.662, "beta": 113.15}, "sites": [["Y", "2a", 0, 0, 0], ["Y", "4i", 0.3286, 0, 0.2038], ["Y", "4i", 0.3642, 0, 0.6318], ["Au", "2c", 0, 0, 0.5]], "relaxed_in": "r²SCAN", "starting_structure": "a calculated one from the Alexandria database"}, "ground_state": {"method": "r²SCAN", "program": "dft", "energy_above_hull_meV_per_atom": 96, "magnetic_order": "ferromagnetic", "kind_of_order_is_decided_in_this_method": false}, "notes_on_the_results": {"notes": ["The calculation in r²SCAN gave no ordering temperature. The response couldn't be completed, as happens where a moment dies on the finer mesh or the state is unstable, so there are no values.", "The remaining notes are on the crystal's structure and ground state.", "The magnetic order is undecided, since a rougher run with opposed spins, which are slight within the atomic spheres, ended near or below parallel spins and wasn't followed up."]}, "run_times": {"this_calculation": ["r²SCAN single point (6 atoms, 108 k-points, spin-polarised, light settings): 16 s on 4 vCPUs (AMD EPYC).", "r²SCAN single point with exchange couplings, stopped by an error (6 atoms, 525 k-points, spin-polarised): 1.7 min on 16 vCPUs (Intel Xeon).", "Together these used 28 vCPU-minutes."]}}